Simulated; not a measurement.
{"formula": "CaAu2Ge2", "space_group": "I4/mmm", "property": "core-level shift in X-ray photoemission", "of": {"line": "Ge 3d", "reference": "germanium, in space group 227"}, "method": {"name": "r²SCAN without spin–orbit coupling, with a core electron lifted to the Fermi level on one atom in a supercell of 40 atoms, and the valence electrons relaxed (ΔSCF). Our own script subtracts the reference crystal's result", "program": "VASP 6.6.1, with our DFT code and pydefect 0.10.1 for a charged supercell's images", "known_error": "In our tests on 43 lines of metals it missed the measured shifts by 0.3 eV on average, and Pd's and Pt's in intermetallics were about 0.6 too high."}, "notes": ["The reference is counted from its valence band's top, so the shift is higher than it would be from its Fermi level, by up to its gap. The reference's hole is corrected for its periodic images, and that is subtracted with it.", "A positive shift is a higher binding energy than the reference's. The initial-state part is from the level's depth in the ground state, and the screening part is positive where the hole is screened less well than in the reference. Satellites, vibrations and surfaces are left out.", "The level's depth is from the crystal's own cell, and the screening part from two runs of the supercell with the same settings, with the hole and without. There the hole's atom is a species of its own, and the others may have softer PAW files.", "The reference was calculated at its measured structure."], "structure": {"cell": {"a": 4.456, "c": 10.295}, "sites": [["Ca", "2a", 0, 0, 0], ["Au", "4d", 0, 0.5, 0.25], ["Ge", "4e", 0, 0, 0.3818]], "relaxed_in": "r²SCAN", "starting_structure": "a measured one from the Crystallography Open Database"}, "values": {"binding_energy_from_the_fermi_level_eV": 29.14, "binding_energy_shift_eV": -0.22, "initial_state_part_eV": 0.12, "screening_part_eV": -0.34, "counted_from": "the Fermi level", "reference_counted_from": "the valence band's top"}, "ground_state": {"method": "r²SCAN", "program": "our DFT code", "energy_above_hull_meV_per_atom": 40, "magnetic_order": "none"}, "run_times": {"this_property": ["Our DFT code, r²SCAN DFPT permittivity and Born charges with their ground state (2 atoms, 9×9×9 k-mesh, further k-points of its own for the field's response): 6 s on 4 vCPUs (AMD EPYC).", "pydefect, image-charge correction: 3 s on 4 vCPUs (AMD EPYC).", "Its runs, timed or not, include those on its reference."]}}